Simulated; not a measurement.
{"formula": "RbPmTe4", "space_group": "P4/nbm", "property": "refractive index and optical absorption", "method": {"name": "r²SCAN+rVV10 by independent particles, moved to HSE06's gap, without excitons, local fields, phonons or spin–orbit coupling", "program": "our DFT code", "known_error": "We have no test with 4f electrons held in the core, and in our tests on 54 other crystals with direct gaps over 1.2 eV, it missed the refractive index measured below the gap by 3% on average."}, "notes": ["Local fields, which are strong in a molecule or a molecular ion, would lower the index most along its bonds, and can halve the birefringence. If p, d or f levels of Te form a band edge, spin–orbit coupling mixes them, which can brighten a weak or forbidden transition, though not one that parity forbids, and can shrink the spread between polarisations. The 4f electrons of Pm are held in the core, so every transition from or to them is missing, and the real crystal can absorb light below these onsets.", "The onsets share the error of HSE06's gap. In our tests on six semiconductors with 4f electrons in the core, HSE06's gap was narrower than the measured one, mostly an edge of absorption, by 0.35 eV on average and by up to 0.6.", "The remaining notes are on the crystal's structure and ground state.", "Pm is calculated as trivalent, with its 4f electrons held in the core, so their moment and levels are left out. Its PAW file is pslibrary's, regenerated with an added f projector that was set by agreement with VASP.", "Without spin–orbit coupling, a narrow gap in r²SCAN+rVV10 of a compound of Sb, Te, Hg or Tl can be too wide as well as too narrow.", "The ground state's values with spin–orbit coupling are our DFT code's without it, plus the changes that VASP finds in r²SCAN, since our DFT code can't add it with our PAW files that hold 4f electrons in the core."], "caution": "Some of these results are doubtful; see the notes after them.", "structure": {"origin_choice": 2, "cell": {"a": 6.917, "c": 9.023}, "sites": [["Rb", "2a", 0.25, 0.25, 0], ["Pm", "2b", 0.25, 0.25, 0.5], ["Te", "8m", 0.107, 0.893, 0.2918]], "relaxed_in": "r²SCAN+rVV10", "starting_structure": "a calculated one from the Alexandria database"}, "values": {"refractive_index_at_long_wavelengths": 2.97, "electronic_permittivity": 8.79, "refractive_index_at_589_nm": 4.01, "refractive_index_at_589_nm_by_polarisation": {"across c": 4.54, "along c": 2.65}, "birefringence_at_long_wavelengths": 0.818, "birefringence_at_589_nm": 1.884, "abbe_number": null, "onset_of_direct_absorption_at_1_per_μm_eV": 1.9, "onset_above_band_gap_eV": 1.13, "onset_of_direct_absorption_at_10_per_μm_eV": 2.06, "direct_absorption_at_589_nm_per_μm": 14, "efficiency_of_an_ideal_solar_cell_0.5_μm_thick_by_direct_absorption_percent": 7.3}, "ground_state": {"method": "r²SCAN+rVV10", "program": "our DFT code", "energy_above_hull_meV_per_atom": 0, "magnetic_order_without_4f_moments": "none"}, "notes_on_the_results": {"notes": ["Every transition is moved up by 0.38 eV, which makes the least direct gap 1.56 eV, as in HSE06. The band gap in HSE06 is 0.76 eV, and without phonons nothing is absorbed between the two.", "The transition across r²SCAN+rVV10's least direct gap, at Γ, is forbidden or nearly so: its Kane energy 2|p|²/m is under 0.01 eV. The first transition at that point whose mean Kane energy is 1 eV or more lies 0.67 eV higher.", "Direct absorption that is under 1 per μm, but can still matter in a thick piece, begins at the least direct gap of 1.56 eV.", "Some polarisation reaches 1 per μm at 1.88 eV, and at 1.96 eV all of them do, a spread of 0.08 eV. By axis, it is first reached at 1.88 eV across c and 1.96 eV along c.", "Up to 9 eV, the mean ε₂, smoothed by 0.1 eV, has peaks of 13 at 3.3 eV, 9.1 at 5.4 eV and 7.0 at 6.5 eV.", "Light of 589 nm lies above the direct gap, so the index there is the real part of a complex one, which we haven't tested and which can change fast with the wavelength. The mean index doesn't rise from 656 nm to 486, where it is 3.71 and 3.60, so it has no Abbe number.", "Sunlight (AM1.5G) offers 56.9 mA/cm² above the band gap of 0.76 eV, of which a film 500 nm thick on a mirror, with no reflection at its front, absorbs 17.6 by direct transitions. With only the radiative loss of a perfect absorber with that gap, a film's efficiency would be 7.3%. With so indirect a gap a real film also absorbs with a phonon's help, as silicon does, and could be far more efficient.", "Spin–orbit coupling, which is left out, narrows the least direct gap by an estimated 0.06 eV, and may move the onsets by as much."]}, "run_times": {"this_property": ["Our DFT code, HSE06 single point with band energies (12 atoms, 32 k-points, bands at 1 k-point): 3.0 min on 16 vCPUs (Intel Xeon).", "Our DFT code, r²SCAN+rVV10 single point with independent-particle optics (12 atoms, 72 k-points, 168 bands, k·p interpolation between the k-points): 2.1 min on 4 vCPUs (Intel Xeon).", "Our DFT code, r²SCAN+rVV10 single point with independent-particle optics (12 atoms, 72 k-points, 1 k-point for the optics, 31 empty bands): 52 s on 4 vCPUs (Intel Xeon).", "Together these used 61 vCPU-minutes."]}}